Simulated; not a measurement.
{"formula": "Cs3BiO3", "space_group": "P2_13", "property": "lattice thermal conductivity", "of": {"temperature_K": 300}, "method": {"name": "the phonons' Boltzmann equation with three-phonon, four-phonon and isotope scattering, and wave-like tunnelling between branches, on forces from r²SCAN+rVV10", "program": "The DFT code, phono3py 4.13 and FourPhonon 1.3, with our own scripts for the force constants", "known_error": "In our test of r²SCAN near 300 K on 7 crystals with such strongly damped phonons, it was typically a factor of 1.4 from the measured value, and mostly too low."}, "notes": ["The crystal is taken as perfectly ordered, and any mixing of its elements on one kind of site, as in a solid solution, would usually lower the conductivity, and greatly if their masses differ widely.", "The conductivity is a mean over directions, for the perfect lattice as it is at 0 K, whether or not that survives to this temperature.", "The force constants were fitted to the forces in 50 randomly displaced supercells, with Born charges found by perturbation theory with r²SCAN.", "The strongest bonds set the cubic forces' share, which says little of a loosely held atom.", "The carriers' medians are weighted by the heat that each mode carries, and that of the free path needn't be the product of the other two. These medians follow whichever modes still carry the heat, so more scattering can raise them.", "Branches are counted from the lowest at each wavevector.", "The phonons' mesh has 125 wavevectors, and a listed mode's share of the heat is that of all its equivalent wavevectors together. The modes nearest Γ also stand for the longer waves that the mesh misses, so their shares, and those of the lowest frequencies, depend on the mesh.", "Tunnelling between branches is in the conductivity, and is left out of the shares of the heat and of the medians.", "An element's sites are numbered in the order in which the structure lists them.", "Wavevectors q are in the reciprocal axes of the conventional cell.", "The vibrations are calculated without spin–orbit coupling, which can shift them with such heavy atoms.", "The remaining notes are on the crystal's structure and ground state.", "Without spin–orbit coupling, a wide gap in r²SCAN+rVV10 of an oxide of Bi is typically within about 10% of the measured edge of absorption."], "caution": "Some of these results are doubtful; see the notes after them.", "structure": {"cell": {"a": 9.126}, "sites": [["Cs", "4a", 0.0289, 0.0289, 0.0289], ["Cs", "4a", 0.532, 0.532, 0.532], ["Cs", "4a", 0.7716, 0.7716, 0.7716], ["Bi", "4a", 0.2607, 0.2607, 0.2607], ["O", "12b", 0.0385, 0.255, 0.2979]], "relaxed_in": "r²SCAN+rVV10", "starting_structure": "a calculated one from the Materials Project"}, "values": {"conductivity_W_per_m_K": 0.69, "isotopically_pure_conductivity_W_per_m_K": 0.69, "conductivity_in_100_nm_grains_W_per_m_K": 0.58, "frequency_below_which_heat_is_carried_in_100_nm_grains_cm-1": {"50%": 22, "90%": 68}, "percent_of_heat_by_the_lowest_three_branches_in_100_nm_grains": 71, "lattice_thermal_diffusivity_mm2_per_s": 0.5, "isochoric_heat_capacity_MJ_per_m3_K": 1.39, "heat_carriers": {"median_free_path_nm": 18, "median_speed_km_per_s": 1.2, "median_lifetime_ps": 13, "percent_of_heat_capacity_that_carries_half_the_heat": 0.73}, "frequency_below_which_heat_is_carried_cm-1": {"50%": 20, "90%": 61}, "percent_of_heat_by_frequency_cm-1": {"0 to 10": 11, "10 to 20": 40, "20 to 30": 28, "30 to 40": 7, "40 to 50": 2, "50 to 60": 2, "60 to 70": 3, "70 to 80": 1, "80 to 90": 1, "90 to 100": 1, "over 100": 4}, "percent_of_heat_by_branch": {"1": 24, "2": 25, "3": 28, "4": 5, "5": 2, "6": 1, "7 to 84": 15}, "modes_that_carry_the_most_heat": [{"branch": 3, "at": "q = (1/5, 0, 0)", "equivalent_wavevectors": 6, "frequency_cm-1": 16, "speed_km_per_s": 2.1, "lifetime_ps": 31, "percent_of_heat": 12.0}, {"branch": 3, "at": "q = (1/5, 1/5, 0)", "equivalent_wavevectors": 12, "frequency_cm-1": 24, "speed_km_per_s": 2.0, "lifetime_ps": 14, "percent_of_heat": 9.1}, {"branch": 2, "at": "q = (1/5, 0, 0)", "equivalent_wavevectors": 6, "frequency_cm-1": 10, "speed_km_per_s": 1.4, "lifetime_ps": 40, "percent_of_heat": 7.0}, {"branch": 1, "at": "q = (1/5, 0, 0)", "equivalent_wavevectors": 6, "frequency_cm-1": 10, "speed_km_per_s": 1.3, "lifetime_ps": 40, "percent_of_heat": 6.3}, {"branch": 2, "at": "q = (1/5, 1/5, 0)", "equivalent_wavevectors": 12, "frequency_cm-1": 14, "speed_km_per_s": 1.3, "lifetime_ps": 25, "percent_of_heat": 6.2}, {"branch": 1, "at": "q = (1/5, 1/5, 0)", "equivalent_wavevectors": 12, "frequency_cm-1": 10, "speed_km_per_s": 1.0, "lifetime_ps": 29, "percent_of_heat": 4.6}, {"branch": 2, "at": "q = (2/5, 1/5, 1/5)", "equivalent_wavevectors": 24, "frequency_cm-1": 23, "speed_km_per_s": 1.2, "lifetime_ps": 9.9, "percent_of_heat": 3.6}, {"branch": 2, "at": "q = (1/5, 1/5, 1/5)", "equivalent_wavevectors": 8, "frequency_cm-1": 14, "speed_km_per_s": 1.2, "lifetime_ps": 19, "percent_of_heat": 2.6}], "heat_capacity_weighted_anharmonic_linewidth_percent_of_frequency": 4.6, "that_linewidth_without_four_phonon_scattering_percent": 3.0, "cubic_forces_at_classical_thermal_displacements_percent_of_harmonic": 24, "four_phonon_percent_of_heat_carrying_phonons_scattering": 14, "tunnelling_percent_of_conductivity": 25}, "ground_state": {"method": "r²SCAN+rVV10", "program": "dft", "energy_above_hull_meV_per_atom": 0, "magnetic_order": "none"}, "notes_on_the_results": {"notes": ["The conductivity would be 14% higher without four-phonon scattering, and unchanged in the relaxation-time approximation.", "Our own correction for the longest sound waves, which phono3py's mesh samples poorly, gives 15% of the conductivity.", "The grains' walls are taken to scatter every phonon. The conductivity in grains includes 0.17 W/(m K) of tunnelling, which was calculated again with the walls' scattering added to the modes' widths.", "Tunnelling isn't calculated again for the mean values without four-phonon scattering and with one isotope of each element, but is held at 0.17 W/(m K).", "By the fitted force constants, the lowest optical mode at Γ is 36 cm⁻¹, with 54% of its kinetic energy on Cs (34% on Cs3 and 11% on Cs1) and 39% on Bi; and the lowest mode of the waves that double the cell, at M, is 22 cm⁻¹, with 61% of its kinetic energy on Cs (24% on Cs3 and 19% on Cs1) and 31% on Bi. Under 40 cm⁻¹ the fit can be off by tens of cm⁻¹, and can hide a weak instability. A mode can be low because its atoms are heavy, so these shares needn't show which atom is held most loosely.", "At 300 K its phonons are strongly damped. Heat then also shifts their frequencies, which is left out, and can change the value by a third or more.", "A separate calculation of its harmonic spectrum, by frozen waves, found no imaginary mode at its own wavevectors.", "The remaining notes are on the crystal's structure and ground state.", "Learned potentials relaxed some other structures of this formula and put them higher, and DFT didn't calculate them, so one may still be lower."]}, "run_times": {"this_property": ["Drawing of randomly displaced supercells: 2 s on 4 vCPUs (AMD EPYC).", "r²SCAN+rVV10 single point, 54 runs: from 9 s (84 atoms, 1 k-point) to 65 s (140 atoms, 4 k-points) on 16 vCPUs (AMD EPYC), summing to 22 min.", "r²SCAN DFPT permittivity and Born charges with their ground state (28 atoms, 3×3×3 k-mesh, further k-points of its own for the field's response): 28 s on 16 vCPUs (AMD EPYC).", "phono3py and FourPhonon, phonon Boltzmann transport with three-phonon scattering and randomly sampled four-phonon processes, after a fit of force constants to given forces (28 atoms, 125 three-phonon q-points): 93 s on 16 vCPUs (AMD EPYC).", "Together these used 6.4 vCPU-hours."]}}